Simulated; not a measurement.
{"formula": "Tl3Y2USe6", "space_group": "C2/m", "property": "band gap", "method": {"name": "HSE06, without phonons or spin–orbit coupling", "program": "dft", "known_error": "We have no test on such magnets, and in our tests on four magnetic dioxides of actinides HSE06 missed the measured gap by 0.3 eV on average."}, "notes": ["Whether the gap is direct is judged in the zone of the magnetic cell, which is twice as large as the crystal's primitive cell and folds its bands.", "Spin–orbit coupling, which is left out, splits a partly filled f shell, and may change this gap markedly.", "The remaining notes are on the crystal's structure and ground state.", "A partly filled 5f shell has several states in r²SCAN, and a calculation can end in one that is up to 0.1 eV per atom above the lowest, with another gap and another ranking of the magnetic orders.", "The ground state's moments on uranium are the spins alone, without the orbital moments that spin–orbit coupling brings. The real moments on uranium, and their order, may be quite different, or they may vanish.", "r²SCAN puts the filled 5f levels of uranium too high and the empty ones too low, so the real gap may be much wider than r²SCAN's.", "r²SCAN+rVV10 can choose the wrong magnetic order, or give one to a crystal that really has none."], "caution": "The crystal's structure or ground state is in some doubt; see the notes after the results.", "values": {"band_gap_eV": 1.6, "gap_type": "direct", "least_direct_gap_eV": 1.6, "band_gap_with_spin_orbit_eV": null}, "structure": {"cell": {"a": 7.237, "b": 12.53, "c": 8.078, "beta": 107.37}, "sites": [["Tl", "2a", 0, 0, 0], ["Tl", "4g", 0, 0.3348, 0], ["Y", "4h", 0, 0.1668, 0.5], ["U", "2d", 0, 0.5, 0.5], ["Se", "4i", 0.229, 0, 0.707], ["Se", "8j", 0.2395, 0.33, 0.7085]], "relaxed_in": "r²SCAN+rVV10", "starting_structure": "a calculated one from the Alexandria database"}, "ground_state": {"method": "r²SCAN+rVV10", "program": "dft", "energy_above_hull_meV_per_atom": 8, "band_gap_eV": 0.76, "band_gap_with_spin_orbit_eV": 0.7, "magnetic_order": "antiferromagnetic", "kind_of_order_is_decided_in_this_method": false}, "notes_on_the_results": {"notes": ["HSE06 with spin–orbit coupling isn't set up here for magnets. The change that the coupling makes in r²SCAN+rVV10 would leave a gap of 1.53 eV, but what it does to this partly filled shell there needn't hold in HSE06.", "The remaining notes are on the crystal's structure and ground state.", "The magnetic order is undecided, since the lowest states are too close to rank with confidence.", "The gap depends on the order: in r²SCAN+rVV10 and on the same k-points, another state, with a net moment of 3.0 μB per formula unit, has a gap that is 0.10 eV narrower.", "The ground state's band edges weren't searched for again with spin–orbit coupling, so its gap with that may be too wide."]}, "run_times": {"this_property": ["HSE06 single point with band energies, 2 runs (24 atoms, 12 k-points, bands at 9 k-points, spin-polarised): 35 to 51 min each on 32 vCPUs (Intel Xeon).", "PBEsol+U single point, 2 runs (24 atoms, 4 k-points, spin-polarised): 41 s to 16 min each on 4 vCPUs (Intel Xeon).", "PBEsol+U search for the lowest filling of the orbitals (24 atoms, 4 k-points, spin-polarised, light settings): 10 min on 4 vCPUs (Intel Xeon).", "Together these used 48 vCPU-hours."]}}